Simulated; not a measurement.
{"formula": "As2S3", "space_group": "P2_1/c", "property": "Seebeck coefficient against doping and temperature", "of": {"carriers": "electrons"}, "method": {"name": "Boltzmann equation at a constant relaxation time, on HSE06's bands with spin–orbit coupling, as our own script fitted them to its levels and r²SCAN's", "program": "The DFT code and BoltzTraP2 26.3.1", "known_error": "In our only tests with gaps over 1 eV in r²SCAN, on three oxides and TiCoSb, whose gaps reach 2.2 eV, it fell short of all 14 measured coefficients, typically by a third. Our checks add no k-points between the lines that a note describes, so a value can occasionally be off by several times what they show, above all where many bands cross near an edge, as in a supercell."}, "notes": ["Each mass is that of one parabolic band with as many electrons and the same conductivity or Seebeck coefficient.", "The values without an axis are for grains of all orientations side by side. In so low a symmetry the axes are the conductivity's principal ones, which are found anew at each doping and temperature.", "While one sign of carrier conducts, the coefficient depends on how the relaxation time changes with energy, and not on its length. The second set of values has scattering in proportion to the density of states, which in doped crystals missed measurements by more, nearly always falling short, and sometimes had the wrong sign.", "The highest power factor is sought among the dopings of 10¹⁷ to 10²¹ per cm³ that give the coefficient the carriers' own sign, and leave the Fermi level within 0.5 eV of the gap.", "Doping only moves the Fermi level in the static crystal's bands, which is crude at 10²¹ per cm³. Phonon drag and polarons are left out, and whether the crystal can be so doped or so heated isn't calculated.", "The remaining notes are on the crystal's structure and ground state.", "The gap in r²SCAN+rVV10 is typically 20 to 30% too narrow, by our tests."], "structure": {"cell": {"a": 4.28, "b": 9.634, "c": 12.196, "beta": 110.07}, "sites": [["As", "4e", 0.0992, 0.3075, 0.2342], ["As", "4e", 0.3762, 0.179, 0.0129], ["S", "4e", 0.0569, 0.7061, 0.1224], ["S", "4e", 0.1672, 0.1028, 0.1517], ["S", "4e", 0.3865, 0.6222, 0.9007]], "relaxed_in": "r²SCAN+rVV10", "starting_structure": "a measured one from the Crystallography Open Database"}, "values": {"net_doping_per_cm3": [1e+18, 1e+19, 1e+20, 1e+21], "seebeck_coefficient_microvolt_per_K": {"300 K": [-645, -446, -250, -76], "600 K": [-712, -514, -316, -125], "900 K": [-748, -550, -352, -157]}, "seebeck_coefficient_with_scattering_by_density_of_states_microvolt_per_K": {"300 K": [-615, -418, -226, -66], "600 K": [-699, -501, -305, -125], "900 K": [-744, -546, -348, -159]}, "seebeck_coefficient_by_axis_microvolt_per_K": {"best conducting": {"300 K": [-639, -441, -243, -61], "600 K": [-700, -501, -304, -118], "900 K": [-740, -542, -344, -156]}, "second": {"300 K": [-646, -448, -254, -86], "600 K": [-718, -520, -322, -128], "900 K": [-750, -552, -354, -155]}, "third": {"300 K": [-654, -456, -262, -85], "600 K": [-725, -527, -329, -131], "900 K": [-759, -560, -362, -160]}}, "conductivity_over_relaxation_time_1e18_per_ohm_m_s": {"300 K": [0.018, 0.18, 1.8, 15], "600 K": [0.016, 0.16, 1.6, 14], "900 K": [0.015, 0.15, 1.4, 14]}, "conductivity_over_relaxation_time_by_axis_1e18_per_ohm_m_s": {"best conducting": {"300 K": [0.025, 0.25, 2.4, 18], "600 K": [0.02, 0.2, 2.0, 17], "900 K": [0.017, 0.17, 1.7, 16]}, "second": {"300 K": [0.017, 0.17, 1.7, 15], "600 K": [0.016, 0.16, 1.6, 15], "900 K": [0.015, 0.15, 1.5, 14]}, "third": {"300 K": [0.012, 0.12, 1.2, 12], "600 K": [0.012, 0.12, 1.2, 12], "900 K": [0.012, 0.12, 1.2, 11]}}, "fermi_level_above_the_conduction_band_bottom_eV": {"300 K": [-0.13, -0.07, -0.01, 0.1], "600 K": [-0.32, -0.2, -0.08, 0.08], "900 K": [-0.52, -0.34, -0.16, 0.06]}, "conductivity_mass_in_electron_masses": {"300 K": [1.5, 1.6, 1.6, 1.9], "600 K": [1.8, 1.8, 1.8, 2.0], "900 K": [1.9, 1.9, 2.0, 2.1]}, "seebeck_mass_in_electron_masses": {"300 K": [3.2, 3.2, 3.2, 2.6], "600 K": [2.7, 2.7, 2.7, 2.4], "900 K": [2.4, 2.4, 2.4, 2.2]}, "highest_power_factor_over_relaxation_time_1e10_W_per_m_K2_s": {"300 K": 13, "600 K": 24, "900 K": 34}, "doping_at_that_power_factor_per_cm3": {"300 K": 3e+20, "600 K": 5e+20, "900 K": 8e+20}, "seebeck_coefficient_at_that_power_factor_microvolt_per_K": {"300 K": -169, "600 K": -174, "900 K": -176}, "gap_of_these_bands_eV": 2.71}, "ground_state": {"method": "r²SCAN+rVV10", "program": "dft", "energy_above_hull_meV_per_atom": 0, "magnetic_order": "none"}, "notes_on_the_results": {"notes": ["The bands are r²SCAN's, corrected by a fit to HSE06's own levels at 36 k-points. Near the edges the fit misses a point that is left out of it by about 4 meV, on average.", "The bands have a gap of 2.71 eV, against a gap of 2.10 eV in r²SCAN with spin–orbit coupling.", "Within 0.3 eV of their bottom, the conduction bands have minima at a point near k = (0.07, 0.25, −0.32) (4 valleys). Here k is in the reciprocal axes of the conventional cell. Valleys with a barrier of under 15 meV between them count as one. Where two bands cross, the interpolation can make the crossing look like a valley.", "The sums count the calculated bands' states within 1.2 eV of the band edges, with BoltzTraP2's limit on the Fermi function's argument (fd._FD_XMAX) set to 60. For the second set, our script finds the mean squared velocity at each energy in bins of 0.005 meV, on up to eight randomly shifted k-meshes.", "BoltzTraP2 interpolated the bands from 2,067 k-points that symmetry leaves distinct, and misses further points near the edges by about 1 meV. The crystal's lattice planes lie up to 11.5 Å apart, so each k-point near a band edge was put on a line of 16 across the zone, at right angles to those planes. As a check, the sums were repeated with lines of half as many, and with a Fourier series that is smoother from one line to the next, each time with other random shifts. That changes the given tables of Seebeck coefficients and conductivities by 2% or less, with a coefficient's size taken as at least 86 μV/K and at most 500."]}, "run_times": {"this_property": ["r²SCAN single point (20 atoms, 20 k-points): 9 s on 4 vCPUs (AMD EPYC).", "r²SCAN single point (20 atoms, 84 k-points): 10 s on 16 vCPUs (AMD EPYC).", "r²SCAN single point with band energies, 3 runs (20 atoms, 20 k-points): from 6 s (bands at 37 k-points) to 14 s (bands at 72 k-points) on 16 vCPUs (AMD EPYC), summing to 28 s.", "r²SCAN+SOC single point with band energies, 32 runs (20 atoms, 20 k-points): from 13 s (bands at 6 k-points) to 6.0 min (bands at 73 k-points) on 16 vCPUs, summing to 50 min.", "Gaussian-process model of a hybrid's correction to the bands, 3 runs: 5 s each on 4 vCPUs (AMD EPYC), summing to 15 s.", "HSE06+SOC single point with band energies, 3 runs (20 atoms, 8 k-points, light settings): from 2.0 min (bands at 9 k-points) to 2.7 min (bands at 12 k-points) on 32 vCPUs (AMD EPYC), summing to 7.1 min.", "BoltzTraP2, band interpolation and Boltzmann transport, 3 runs (20 atoms, 22 bands): from 19 s (1,039 irreducible k-points) to 34 s (2,067 irreducible k-points) on 4 vCPUs (AMD EPYC), summing to 83 s.", "BoltzTraP2, band interpolation and search for valleys (20 atoms, 22 bands, 450 irreducible k-points): 3 s on 4 vCPUs (AMD EPYC).", "Together these used 17 vCPU-hours."]}}